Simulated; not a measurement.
{"material": "amorphous SiO₂/largely crystalline HfO₂ with an oxide layer of 75% Ti and 25% Nb", "family": "dipole layers between amorphous silica and largely crystalline hafnia", "design": {"dopant": "Ti", "codopant": "Nb", "share": 25}, "added_cations_1e14_per_cm2": {"Nb": 1.81, "Ti": 5.44}, "method": "Learned potentials made this structure. NEP89 quenched the two films, and PET-MAD relaxed them, and then, with every mass set to 25 u, melted the middle of the stack at 5000 K, held it at 3200 K for 4.5 ps, cooled it to 1400 K in 9 ps and then to 100 K, and relaxed it. r²SCAN at 500 eV (PAW, Γ point, dipole correction) then relaxed it for up to 12 steps, towards 0.12 eV/Å. Atoms tagged 0 stayed where the potentials put them, and those tagged 2 moved as one body. The undoped stacks' and crystalline oxides' values were calculated beforehand in the DFT code, with the same PAW files. A threshold shift is the vacuum step of a blank, which is the same stack with a layer of HfO₂, less this stack's.", "check_against_measurements": "This method missed its check: for six elements, differences between mean shifts were 0.32 V off, where 0.25 was allowed and predicting no change gives 0.44. That supports a large change's direction, and not its size. The other quantities are unchecked. No measured shift was compared for Nb. Measured with Ti alone, in other stacks: about +0.25 V for 1 nm of its oxide (Maeng et al., Applied Physics Letters 96, 082905, 2010).", "limits": "There is no silicon channel, gate metal or fixed charge, and the layer was put at the interface by hand. The potentials have no explicit long-range electrostatics. PET-MAD's energies favour large dipoles more than r²SCAN's do, so it probably exaggerates differences between layers. The slab's free faces can set its gap. The melt's height is fixed by an assumed volume for each oxide, which the added thickness mostly repeats.", "note": "This is one small glass. Its step scatters from glass to glass by 0.6 to 1.2 V, depending on the layer, so only the mean of many is a prediction. A state's shares are as the DFT code divides it among the atoms, and another division would give other shares.", "zero_of_the_shifts": "The blank only adds HfO₂ to HfO₂, which should shift nothing, yet its vacuum step lies 0.26 ± 0.05 V from that of the stack with no layer, for an unknown cause. So the zero of these shifts is unsure by about that much, and those from the blank were mostly more negative than the measured ones. This layer's mean shift is negative from the blank and positive from the stack with no layer, so the calculation doesn't show which way it moves a threshold.", "threshold_shift_of_all_cells_V": {"mean": -0.107, "standard_error": 0.066, "cells": 125, "mean_from_the_stack_with_no_layer": 0.155}, "r2SCAN": {"vacuum_step_hafnia_less_silica_eV": 0.054, "slab_gap_eV": 3.039, "highest_filled_state_shares": {"Si": 0.0, "O": 0.95, "Hf": 0.05, "Ti": 0.0, "Nb": 0.0}, "lowest_empty_state_shares": {"Si": 0.01, "O": 0.2, "Hf": 0.01, "Ti": 0.69, "Nb": 0.09}, "threshold_shift_V": -0.451, "largest_force_left_eV_per_angstrom": 0.08, "dopants": {"Nb": {"effective_coordination_number": 4.74, "oxygen_bond_angstrom": 1.928, "share_of_its_oxygens_on_Si": 0.22, "share_of_its_oxygens_on_Hf": 0.44}, "Ti": {"effective_coordination_number": 4.65, "oxygen_bond_angstrom": 1.888, "share_of_its_oxygens_on_Si": 0.35, "share_of_its_oxygens_on_Hf": 0.43}}, "Si_O_Si_bridges": 43, "oxygens_on_one_Si": 10, "O_O_bonds": 0}, "structure_from_the_learned_potentials": {"cell_angstrom": [10.5, 10.5, 30.0], "elements": "Si O O Si Si Si Si O O Si Si O Si O O O O O O Si O O Si O O O O Si O Si O Si O O O O O O Si O O O Si O Si O Si Si O Si O Si Si O O Si O O O O O O O Si O Si O O O O O O O O O O Hf O O O O O O Hf Hf O Hf Hf Hf Hf O Hf O O Hf Hf Hf O O O O O O Hf Hf O O O O O O O Hf O O Hf O O O O O Hf O Hf O O O O O O O Hf O Hf O Hf Hf O O O Hf O Hf Hf Ti Nb O Ti O O O O Ti O O O O O O O Ti O Ti O O Nb Ti O O", "tags": "1110011111001010100011011001101010001010101110000111001010011011011101011112112112111111121112112111212211211121221112212111221212211211211122111111111111111111111111111", "positions_angstrom": [[8.832, 0.75, 13.263], [4.301, 4.51, 10.549], [0.699, 8.655, 11.249], [3.596, 3.694, 6.553], [5.059, 10.08, 8.373], [8.987, 3.597, 11.842], [3.331, 5.609, 14.294], [9.373, 10.222, 12.176], [8.07, 5.547, 17.361], [1.787, 9.432, 12.174], [6.963, 6.134, 8.14], [6.933, 4.547, 8.431], [9.721, 9.3, 10.918], [4.485, 0.013, 5.163], [4.057, 7.074, 10.428], [4.47, 0.942, 7.677], [2.35, 2.814, 12.572], [0.477, 1.61, 7.82], [4.698, 9.013, 7.225], [1.615, 8.083, 7.012], [3.659, 5.684, 12.711], [10.254, 5.84, 9.281], [4.222, 6.594, 6.506], [10.393, 3.971, 11.175], [7.887, 3.59, 10.685], [10.227, 4.294, 7.162], [6.672, 10.283, 8.54], [4.4, 8.58, 10.914], [9.3, 3.45, 15.873], [5.058, 1.201, 6.16], [7.014, 1.968, 15.557], [3.952, 9.093, 5.762], [9.857, 10.253, 9.602], [4.401, 7.62, 5.225], [2.312, 8.982, 5.803], [0.42, 6.954, 6.94], [2.812, 4.1, 14.789], [8.428, 6.353, 7.438], [4.3, 3.221, 9.582], [5.656, 6.439, 7.248], [9.62, 0.549, 14.66], [4.059, 3.789, 8.101], [3.004, 1.615, 11.704], [3.293, 2.122, 10.205], [7.169, 3.23, 9.309], [4.502, 2.638, 5.709], [7.608, 0.792, 7.641], [0.862, 3.185, 7.637], [8.03, 2.126, 8.512], [7.077, 7.51, 11.028], [1.901, 0.451, 11.621], [0.716, 4.824, 10.104], [9.959, 5.845, 7.679], [2.048, 3.235, 6.537], [8.575, 8.14, 10.943], [10.395, 0.1, 8.074], [6.837, 6.931, 9.535], [1.39, 3.783, 9.064], [3.802, 5.15, 5.905], [4.398, 1.112, 12.433], [1.292, 9.467, 13.722], [8.996, 0.065, 7.212], [8.505, 4.719, 12.912], [3.451, 5.745, 11.109], [0.916, 9.347, 7.813], [1.698, 3.13, 14.02], [5.758, 2.543, 9.671], [4.271, 9.674, 9.719], [6.688, 1.162, 6.325], [1.876, 5.656, 10.824], [2.917, 7.122, 7.421], [5.999, 3.35, 13.17], [1.699, 7.094, 17.679], [7.931, 2.984, 17.98], [8.912, 10.115, 20.088], [6.77, 0.322, 24.837], [6.554, 3.902, 19.225], [4.029, 1.364, 17.695], [8.7, 6.098, 23.197], [0.545, 6.037, 19.938], [4.349, 2.11, 15.013], [9.964, 4.058, 22.456], [5.519, 10.33, 15.579], [10.044, 9.662, 18.283], [6.994, 10.448, 19.996], [4.448, 7.947, 18.56], [2.464, 1.336, 19.124], [5.149, 7.076, 20.301], [0.244, 2.404, 21.481], [5.297, 5.899, 23.707], [9.08, 7.418, 20.996], [5.519, 2.32, 21.799], [3.839, 7.892, 16.262], [3.61, 9.49, 23.665], [2.347, 7.943, 19.417], [10.354, 5.998, 21.925], [7.636, 7.677, 22.491], [3.888, 1.162, 20.748], [2.6, 9.921, 15.944], [9.823, 2.509, 19.761], [6.682, 4.9, 24.681], [1.985, 2.974, 17.666], [0.402, 7.599, 22.961], [5.53, 9.941, 23.647], [1.821, 4.898, 18.564], [6.467, 8.563, 20.74], [7.444, 2.765, 22.747], [6.092, 6.262, 21.897], [5.873, 5.876, 18.902], [3.444, 8.027, 21.211], [2.022, 2.562, 22.582], [0.618, 8.826, 19.883], [2.774, 0.633, 22.41], [6.095, 7.969, 23.817], [7.364, 4.982, 14.991], [4.982, 6.349, 17.099], [4.834, 3.678, 20.319], [6.415, 0.354, 22.03], [4.656, 4.185, 22.684], [2.83, 9.803, 18.732], [3.543, 6.63, 24.209], [3.036, 4.272, 21.503], [3.21, 5.867, 19.891], [9.183, 6.001, 19.018], [8.578, 9.356, 23.108], [9.922, 0.89, 22.552], [10.401, 4.583, 18.028], [8.934, 2.486, 24.786], [8.121, 9.084, 15.761], [1.87, 5.724, 22.175], [4.49, 1.376, 23.233], [9.977, 2.526, 17.843], [6.67, 1.943, 20.06], [8.212, 1.014, 23.668], [9.544, 6.5, 15.189], [10.238, 9.43, 21.758], [8.336, 4.141, 23.882], [6.47, 7.297, 16.272], [1.326, 0.757, 20.759], [4.867, 5.648, 14.865], [2.493, 7.757, 22.965], [1.488, 9.688, 22.713], [4.274, 9.768, 17.178], [3.783, 3.098, 16.644], [6.39, 5.13, 13.491], [5.62, 1.6, 13.818], [1.488, 1.82, 14.927], [0.908, 0.016, 15.159], [8.049, 4.859, 20.129], [2.192, 6.671, 14.725], [6.316, 10.101, 18.03], [1.89, 3.387, 20.089], [7.442, 3.587, 16.344], [9.103, 2.218, 12.644], [3.355, 5.066, 17.2], [8.998, 7.844, 18.032], [0.357, 9.125, 16.392], [7.219, 0.543, 13.427], [0.714, 0.834, 18.03], [6.711, 6.394, 12.184], [8.243, 7.168, 16.397], [3.294, 8.839, 12.074], [9.436, 4.819, 14.598], [8.766, 0.615, 17.527], [5.653, 3.923, 17.178], [7.28, 0.057, 16.318], [2.014, 7.979, 16.027], [0.474, 4.16, 13.879], [5.956, 8.657, 11.354]]}, "structure_after_r2SCAN": {"cell_angstrom": [10.5, 10.5, 30.0], "elements": "Si O O Si Si Si Si O O Si Si O Si O O O O O O Si O O Si O O O O Si O Si O Si O O O O O O Si O O O Si O Si O Si Si O Si O Si Si O O Si O O O O O O O Si O Si O O O O O O O O O O Hf O O O O O O Hf Hf O Hf Hf Hf Hf O Hf O O Hf Hf Hf O O O O O O Hf Hf O O O O O O O Hf O O Hf O O O O O Hf O Hf O O O O O O O Hf O Hf O Hf Hf O O O Hf O Hf Hf Ti Nb O Ti O O O O Ti O O O O O O O Ti O Ti O O Nb Ti O O", "tags": "1110011111001010100011011001101010001010101110000111001010011011011101011112112112111111121112112111212211211121221112212111221212211211211122111111111111111111111111111", "positions_angstrom": [[9.03, 1.08, 13.258], [4.431, 4.719, 10.508], [0.809, 8.987, 11.542], [3.596, 3.694, 6.553], [5.059, 10.08, 8.373], [9.151, 3.882, 11.829], [3.598, 6.108, 14.262], [9.267, 10.464, 12.149], [8.462, 6.312, 17.399], [1.984, 9.704, 12.421], [6.963, 6.134, 8.14], [6.933, 4.547, 8.431], [9.827, 9.485, 11.019], [4.485, 0.013, 5.163], [4.184, 7.287, 10.432], [4.47, 0.942, 7.677], [2.583, 3.206, 12.747], [0.477, 1.61, 7.82], [4.698, 9.013, 7.225], [1.615, 8.083, 7.012], [3.604, 5.992, 12.658], [10.284, 5.884, 9.261], [4.222, 6.594, 6.506], [10.6, 4.217, 11.251], [8.097, 3.739, 10.622], [10.227, 4.294, 7.162], [6.672, 10.283, 8.54], [4.513, 8.774, 10.951], [9.667, 4.169, 15.914], [5.058, 1.201, 6.16], [7.344, 2.652, 15.653], [3.952, 9.093, 5.762], [9.972, 10.33, 9.638], [4.401, 7.62, 5.225], [2.312, 8.982, 5.803], [0.42, 6.954, 6.94], [3.006, 4.692, 14.916], [8.428, 6.353, 7.438], [4.378, 3.36, 9.63], [5.656, 6.439, 7.248], [10.029, 0.924, 14.506], [4.059, 3.789, 8.101], [3.165, 1.935, 11.935], [3.38, 2.332, 10.385], [7.251, 3.272, 9.346], [4.502, 2.638, 5.709], [7.608, 0.792, 7.641], [0.862, 3.185, 7.637], [8.03, 2.126, 8.512], [7.208, 7.692, 10.942], [2.05, 0.768, 11.986], [0.837, 4.94, 10.048], [9.959, 5.845, 7.679], [2.048, 3.235, 6.537], [8.733, 8.271, 10.936], [10.395, 0.1, 8.074], [6.939, 7.033, 9.484], [1.39, 3.783, 9.064], [3.802, 5.15, 5.905], [4.562, 1.442, 12.66], [1.691, 9.706, 14.027], [8.996, 0.065, 7.212], [8.712, 5.048, 12.869], [3.555, 5.948, 11.052], [0.916, 9.347, 7.813], [1.921, 3.694, 14.142], [5.826, 2.649, 9.767], [4.266, 9.814, 9.735], [6.688, 1.162, 6.325], [2.03, 5.85, 10.578], [2.917, 7.122, 7.421], [6.29, 3.686, 13.196], [2.144, 7.908, 17.682], [8.355, 3.777, 18.063], [9.282, 11.003, 20.125], [7.201, 1.232, 24.891], [6.972, 4.774, 19.261], [4.412, 2.153, 17.762], [9.131, 7.008, 23.251], [0.973, 6.927, 19.956], [4.619, 2.828, 15.091], [10.395, 4.968, 22.51], [5.798, 11.104, 15.628], [10.402, 10.455, 18.376], [7.368, 11.342, 20.063], [4.82, 8.768, 18.548], [2.848, 2.15, 19.203], [5.562, 7.964, 20.34], [0.665, 3.317, 21.544], [5.728, 6.809, 23.761], [9.494, 8.324, 21.058], [5.956, 3.244, 21.871], [4.265, 8.659, 16.219], [4.041, 10.4, 23.719], [2.71, 8.732, 19.46], [10.776, 6.916, 21.975], [8.067, 8.587, 22.545], [4.305, 2.007, 20.794], [2.976, 10.671, 16.0], [10.277, 3.394, 19.806], [7.113, 5.81, 24.735], [2.379, 3.774, 17.756], [0.833, 8.509, 23.015], [5.961, 10.851, 23.701], [2.236, 5.724, 18.606], [6.847, 9.468, 20.775], [7.875, 3.675, 22.801], [6.498, 7.179, 21.939], [6.278, 6.752, 18.93], [3.851, 8.887, 21.239], [2.453, 3.472, 22.636], [1.014, 9.684, 19.945], [3.205, 1.543, 22.464], [6.526, 8.879, 23.871], [7.682, 5.515, 14.981], [5.353, 7.136, 17.147], [5.26, 4.571, 20.379], [6.846, 1.264, 22.084], [5.087, 5.095, 22.738], [3.208, 10.623, 18.823], [3.974, 7.54, 24.263], [3.453, 5.167, 21.573], [3.623, 6.725, 19.921], [9.61, 6.818, 19.019], [9.009, 10.266, 23.162], [10.353, 1.8, 22.606], [10.83, 5.414, 18.041], [9.365, 3.396, 24.84], [8.416, 9.795, 15.85], [2.301, 6.634, 22.228], [4.921, 2.286, 23.287], [10.407, 3.346, 17.888], [7.079, 2.836, 20.121], [8.643, 1.924, 23.722], [9.789, 7.134, 15.094], [10.674, 10.342, 21.82], [8.767, 5.051, 23.936], [6.837, 7.862, 16.119], [1.723, 1.64, 20.842], [5.167, 6.092, 14.701], [2.924, 8.667, 23.019], [1.919, 10.598, 22.767], [4.584, 10.555, 17.263], [4.162, 3.87, 16.712], [6.663, 5.438, 13.484], [5.803, 1.979, 14.011], [1.639, 2.477, 15.149], [1.215, 0.618, 15.238], [8.456, 5.743, 20.171], [2.624, 7.268, 14.791], [6.678, 10.914, 18.094], [2.313, 4.27, 20.16], [7.795, 4.26, 16.408], [9.31, 2.517, 12.62], [3.764, 5.848, 17.228], [9.379, 8.618, 18.045], [0.723, 9.89, 16.522], [7.473, 0.995, 13.7], [1.075, 1.628, 18.156], [6.828, 6.604, 12.094], [8.605, 7.869, 16.368], [3.465, 9.082, 12.149], [9.694, 5.423, 14.533], [9.157, 1.395, 17.486], [6.05, 4.699, 17.249], [7.642, 0.799, 16.41], [2.463, 8.701, 15.955], [0.741, 4.745, 13.845], [6.106, 8.868, 11.256]]}, "run_times": ["melt and quench of 2 cells with the learned potential PET-MAD, 64 runs (169 atoms): 2,472 to 5,498 s each on 4 vCPUs (AMD EPYC, Intel Xeon).", "r²SCAN relaxation, 127 runs (169 atoms): 113 to 826 s each on 16 vCPUs (AMD EPYC, Intel Xeon).", "HSE06 single point, 4 runs (169 atoms): 507 to 950 s each on 16 vCPUs (AMD EPYC, Intel Xeon)."]}